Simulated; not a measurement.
{"formula": "LuCu3Al2", "space_group": "Cmmm", "property": "relaxed structure and formation energy", "method": {"name": "r²SCAN", "program": "dft", "known_error": "On alloys and other crystals with few anions or none in our tests, it missed measured formation enthalpies by 0.05 eV per atom and volumes by 1.5% on average. Its competing phases and elements may have used any of our builds. Put on one zero, their energies agreed within 0.13 meV per atom in nine of ten, but about one magnetic run in fifty ended in another state."}, "notes": ["A learned potential took the relaxation's first steps, and DFT finished it. No distortion of lower symmetry was looked for, except any that an order of spins or orbitals brings, so the crystal may be unstable against one.", "The hull is built from a list of measured and predicted phases of these elements, in the same method. Most of those were relaxed by a learned potential and then loosely by DFT, which in a few left the potential's cell as it was.", "In our tests the cohesive energies of 22 transition metals missed by 0.4 eV per atom on average, and a compound carries its elements' errors in proportion.", "The states at the Fermi level are averaged over about 0.1 eV.", "A label such as Cu1 counts that element's sites, in the structure's order.", "The formation energy is relative to hcp Lu (ferromagnetic in r²SCAN, unlike the real metal; the moments lower that metal by about 25 meV per Lu atom), fcc Cu and fcc Al.", "Our list of phases has no other structure of this formula, so none was compared."], "values": {"formation_energy_eV_per_atom": -0.419, "energy_above_hull_meV_per_atom": 0, "cohesive_energy_eV_per_atom": 4.28, "band_gap_eV": 0.0, "states_at_fermi_level_per_eV_per_atom": 0.35, "unenhanced_sommerfeld_coefficient_mJ_per_K2_per_mol_of_atoms": 0.83, "density_g_per_cm3": 7.64, "volume_Å3_per_atom": 15.2, "magnetic_order": "none", "dimensions_of_bonding": 3, "is_polar": false, "nearest_neighbours_Å": {"Cu–Cu": 2.48, "Cu–Al": 2.52, "Lu–Cu": 2.9}, "neighbours": {"Lu": "10 Cu (2 at 2.90, 4 at 2.95 and 4 at 3.30 Å) and 8 Al at 3.24 Å", "Cu1": "4 Cu at 2.48 Å, 4 Al at 2.52 Å and 4 Lu at 3.30 Å [icosahedron]", "Cu2": "5 Cu (2 at 2.48, 1 at 2.82 and 2 at 2.99 Å), 4 Al at 2.53 Å and 3 Lu (1 at 2.90 and 2 at 2.95 Å)", "Al": "6 Cu (2 at 2.52 and 4 at 2.53 Å), 2 Al at 2.59 Å and 4 Lu at 3.24 Å [icosahedron]"}, "lowest_mixture_of_other_formulas": [{"formula": "Lu6Cu16Al7", "space_group": "Fm-3m", "share_of_atoms": 0.475, "formation_energy_eV_per_atom": -0.407, "structure_is_by_analogy": true}, {"formula": "Lu2Cu5Al5", "space_group": "Pmmm", "share_of_atoms": 0.295, "formation_energy_eV_per_atom": -0.442, "structure_is_by_analogy": true}, {"formula": "LuCu6Al5", "space_group": "Fddd", "share_of_atoms": 0.23, "formation_energy_eV_per_atom": -0.384, "structure_is_by_analogy": true}], "energy_above_that_mixture_meV_per_atom": -7}, "structure": {"cell": {"a": 5.178, "b": 8.627, "c": 4.083}, "sites": [["Lu", "2a", 0, 0, 0], ["Cu", "2c", 0.5, 0, 0.5], ["Cu", "4i", 0, 0.3365, 0], ["Al", "4f", 0.25, 0.25, 0.5]], "relaxed_in": "r²SCAN", "before_relaxation": {"source": "a guess, made by putting other elements into another crystal's structure, and relaxing or resizing it with learned potentials", "space_group": "Cmmm", "cell": {"a": 5.169, "b": 8.595, "c": 4.076}, "sites": [["Lu", "2a", 0, 0, 0], ["Cu", "2c", 0.5, 0, 0.5], ["Cu", "4i", 0, 0.3356, 0], ["Al", "4f", 0.25, 0.25, 0.5]]}}, "notes_on_the_results": {"notes": ["The relaxed crystal is itself among the listed phases, one built by analogy with a form of CeCu₃Al₂.", "No lower state came from starting with parallel spins."]}, "run_times": {"relaxation_and_ground_state": ["The learned potential PET-MAD, first guess at the structure, which DFT may not use (6 atoms): 11 s on 4 vCPUs (AMD EPYC).", "r²SCAN single point, 5 runs (6 atoms): from 9 s (96 k-points, spin-polarised) to 33 s (1,000 k-points) on 4 vCPUs (Intel Xeon), summing to 91 s.", "r²SCAN relaxation (6 atoms, 420 k-points, 5 steps): 15 s on 4 vCPUs (AMD EPYC).", "r²SCAN relaxation (6 atoms, 1,000 k-points, 4 steps): 16 s on 16 vCPUs (Intel Xeon).", "r²SCAN single point with band energies (6 atoms, 504 k-points, bands at 368 k-points): 6 s on 16 vCPUs (Intel Xeon).", "Together these used 14 vCPU-minutes."]}}